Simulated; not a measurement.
{"formula": "Zr6MnAg", "space_group": "I4/mmm", "property": "electric field gradients and quadrupole couplings", "method": {"name": "r²SCAN", "program": "dft", "known_error": "In our tests on 74 crystals, none a known magnet or with a U, 83 quadrupole couplings lay typically 10% from the measured ones, but small ones can be far off, and in four salts with nearly degenerate d orbitals Fe's Mössbauer splittings were mostly 1.6 to 3 times too large."}, "notes": ["The gradients are for atoms at rest. Vzz is the tensor's principal value of largest size. A coupling is the size of eQVzz/h, for the isotope's tabulated quadrupole moment Q (Stone, IAEA, INDC(NDS)-0833, 2021). A site's number counts its element's sites in the structure's order.", "The gradients are those of the magnetic state, whose order, uneven filling of the orbitals or slight distortion can give a site a gradient or an asymmetry that the structure's symmetry forbids. Where it makes a site's atoms differ, the largest is given. An NQR line leaves out the hyperfine field of that order, which would split it.", "The remaining notes are on the crystal's structure and ground state.", "r²SCAN can give a metal moments that are too large, or that the real one lacks, and can choose the wrong order."], "caution": "Some of these results are doubtful; see the notes after them.", "values": {"sites": {"Zr1": {"Vzz_1e21_V_per_m2": 2.98, "asymmetry": 0.06, "isotope": "91Zr", "quadrupole_coupling_size_MHz": 12.7, "highest_NQR_line_MHz": 3.8}, "Zr2": {"Vzz_1e21_V_per_m2": -1.79, "asymmetry": 0.12, "isotope": "91Zr", "quadrupole_coupling_size_MHz": 7.61, "highest_NQR_line_MHz": 2.28}, "Mn": {"Vzz_1e21_V_per_m2": 1.52, "asymmetry": 0.03, "Vzz_axis": "along c", "isotope": "55Mn", "quadrupole_coupling_size_MHz": 12.2, "highest_NQR_line_MHz": 3.65}, "Ag": {"Vzz_1e21_V_per_m2": -3.91, "asymmetry": 0.01}}}, "structure": {"cell": {"a": 4.756, "c": 15.013}, "sites": [["Zr", "4e", 0, 0, 0.2468], ["Zr", "8g", 0, 0.5, 0.1147], ["Mn", "2a", 0, 0, 0], ["Ag", "2b", 0, 0, 0.5]], "relaxed_in": "r²SCAN", "starting_structure": "a guess, made by putting other elements into a known structure and scaling its cell"}, "ground_state": {"method": "r²SCAN", "program": "dft", "energy_above_hull_meV_per_atom": 106, "magnetic_order": "antiferromagnetic"}, "notes_on_the_results": {"notes": ["By Löwdin's projections, Mn's d orbitals hold 5.65 electrons, and dxy + dx²−y² − (dxz + dyz)/2 − dz² is +0.32, with z along the axis of Vzz. These counts move charge from anions to cations, so they compare only between sites with like neighbours, and to about 0.03 electron. A positive imbalance makes Vzz more positive, but uneven p orbitals, which aren't counted, often outweigh it.", "At Zr1, Zr2 and Ag, a coarser mesh of k-points may change the gradient by up to a quarter, or by 0.04 × 10²¹ V/m² where it is small.", "The remaining notes are on the crystal's structure and ground state.", "Against the structure on which the magnetic orders were first compared, the lowest one's relaxation strains the crystal by up to 1.3%."]}, "run_times": {"this_property": ["r²SCAN single point with electric field gradients, 2 runs (16 atoms, spin-polarised): 34 s (256 k-points) and 57 s (640 k-points) on 16 vCPUs (AMD EPYC).", "r²SCAN single point (16 atoms, 256 k-points, spin-polarised): 45 s on 16 vCPUs (AMD EPYC).", "Together these used 36 vCPU-minutes."]}}